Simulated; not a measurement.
{"series": "A molecule breaks one of a surface atom's bonds (the proton's relay: none; the surface: Si₀.₅Ge₀.₅(100)-(2×1), with one H on each dimer atom; the site: 3; the bond: to *Si (a back bond); the atom's end groups: H; the atom's bonds to the solid: 3)", "what_changes": "the etchant", "about": "These values are gathered from the members' own records, and the series may have further members that aren't given here. A pair of members is compared in the methods that have both. The methods disagree on it if two put it in opposite orders, each by more than any stated margin, and it's otherwise too close to tell if one is within that margin. Signs are counted likewise. A percentage is null where the mean size is within the margin. Agreement between methods doesn't show that they're right.", "quantities": [{"quantity": "the barrier from the lowest earlier minimum on the surface to the saddle, in eV", "methods_and_checks": [{"for": ["Cl₂", "F₂", "HCl", "H₂O₂"], "about": "Plane-wave PAW DFT on slabs in the DFT code, with no zero-point terms. A learned potential proposed the structures, r²SCAN+rVV10 converged them, and any other method is a single point on those. Where 17 saddles from the same search were set against experiments, mostly for small molecules on silicon and metals, r²SCAN+rVV10's energy from the gas was off by 0.38 eV on average (70% of their mean size), and too low in 16. Against seven measured activation energies of eliminations from silanes, halodisilanes and germanes in the gas, r²SCAN+rVV10 with zero-point terms was off by 0.18 eV on average (8%), and missed our mark on the changes between like reactions (0.28 eV off, or about 100% of their mean size). On those molecules ωB97M-V (7%) and CCSD(T) (5%) met our marks. The highest step of one atom's removal didn't predict the measured activation energies of eight whole etches of Si and SiO₂, and missed our mark. Three of those, all by halogens or their atoms, had a stage for which no path to a stable product was found, and the other five were off by 0.8 eV on average (about 80%). RPBE has no dispersion term, so can put a state that dispersion binds, as it does a large adsorbed molecule, far too high. The methods' agreement is therefore also counted without it."}, {"for": ["HF", "H₂O"], "about": "Plane-wave PAW DFT on slabs in the DFT code, with no zero-point terms. A learned potential proposed the structures, r²SCAN+rVV10 converged them, and any other method is a single point on those. Where 17 saddles from the same search were set against experiments, mostly for small molecules on silicon and metals, r²SCAN+rVV10's energy from the gas was off by 0.38 eV on average (70% of their mean size), and too low in 16. Against seven measured activation energies of eliminations from silanes, halodisilanes and germanes in the gas, r²SCAN+rVV10 with zero-point terms was off by 0.18 eV on average (8%), and missed our mark on the changes between like reactions (0.28 eV off, or about 100% of their mean size). On those molecules ωB97M-V (7%) and CCSD(T) (5%) met our marks. The highest step of one atom's removal didn't predict the measured activation energies of eight whole etches of Si and SiO₂, and missed our mark. Three of those, all by halogens or their atoms, had a stage for which no path to a stable product was found, and the other five were off by 0.8 eV on average (about 80%). RPBE has no dispersion term, so can put a state that dispersion binds, as it does a large adsorbed molecule, far too high. The methods' agreement is therefore also counted without it. A value “on a cluster” is a hybrid's on the slab, corrected to the named method on a cluster that is cut from it, and so isn't independent of that hybrid's."}], "members": [{"member": "Cl₂", "note": "Its path reached no stable product."}, {"member": "F₂", "note": "No path was found. A search for the etchant's first reaction there has a record of its own."}, {"member": "HCl", "note": "Its own record lists a doubt. ", "r²SCAN+rVV10": 1.24, "HSE06-D3(BJ)": 1.34, "rev-vdW-DF2": 1.14, "RPBE": 1.39, "ωB97M-V": 1.4}, {"member": "HF", "note": "Its own record lists a doubt.", "r²SCAN+rVV10": 1.84, "CCSD(T) on a cluster": 2.23, "HSE06-D3(BJ)": 1.97, "rev-vdW-DF2": 1.71, "RPBE": 1.77, "ωB97M-V": 2.08}, {"member": "H₂O", "note": "Its own record lists a doubt.", "r²SCAN+rVV10": 1.84, "CCSD(T) on a cluster": 2.12, "HSE06-D3(BJ)": 1.87, "rev-vdW-DF2": 1.73, "RPBE": 1.79, "ωB97M-V": 2.02}, {"member": "H₂O₂", "note": "No path was found. A search for the etchant's first reaction there has a record of its own."}], "agreement": {"margin": 0.03, "all methods but RPBE and CCSD(T) on a cluster": {"on_each_member's_sign": {"agree": 3, "disagree": 0}, "on_each_pair's_order": {"agree": 2, "disagree": 0, "too_close_to_tell": 1}}, "all methods": {"on_each_member's_sign": {"agree": 3, "disagree": 0}, "on_each_pair's_order": {"agree": 2, "disagree": 0, "too_close_to_tell": 1}}, "HSE06-D3(BJ) against r²SCAN+rVV10": {"on_each_member's_sign": {"agree": 3, "disagree": 0}, "on_each_pair's_order": {"agree": 2, "disagree": 0, "too_close_to_tell": 1}, "mean_difference": 0.0867, "mean_absolute_difference_as_percent_of_the_mean_size": 5.3, "mean_absolute_difference_in_changes_between_members_as_percent_of_their_mean_size": 16.7}, "rev-vdW-DF2 against r²SCAN+rVV10": {"on_each_member's_sign": {"agree": 3, "disagree": 0}, "on_each_pair's_order": {"agree": 2, "disagree": 0, "too_close_to_tell": 1}, "mean_difference": -0.113, "mean_absolute_difference_as_percent_of_the_mean_size": 6.9, "mean_absolute_difference_in_changes_between_members_as_percent_of_their_mean_size": 5.0}, "ωB97M-V against r²SCAN+rVV10": {"on_each_member's_sign": {"agree": 3, "disagree": 0}, "on_each_pair's_order": {"agree": 2, "disagree": 0, "too_close_to_tell": 1}, "mean_difference": 0.193, "mean_absolute_difference_as_percent_of_the_mean_size": 11.8, "mean_absolute_difference_in_changes_between_members_as_percent_of_their_mean_size": 13.3}, "RPBE against r²SCAN+rVV10": {"on_each_member's_sign": {"agree": 3, "disagree": 0}, "on_each_pair's_order": {"agree": 2, "disagree": 0, "too_close_to_tell": 1}, "mean_difference": 0.01, "mean_absolute_difference_as_percent_of_the_mean_size": 5.5, "mean_absolute_difference_in_changes_between_members_as_percent_of_their_mean_size": 36.7}, "CCSD(T) on a cluster against r²SCAN+rVV10": {"on_each_member's_sign": {"agree": 2, "disagree": 0}, "on_each_pair's_order": {"agree": 0, "disagree": 0, "too_close_to_tell": 1}, "mean_difference": 0.335, "mean_absolute_difference_as_percent_of_the_mean_size": 18.2, "mean_absolute_difference_in_changes_between_members_as_percent_of_their_mean_size": null}}}, {"quantity": "the largest rise on the whole way from the reactants to the products, any desorption included, in eV", "methods_and_checks": [{"for": ["Cl₂", "F₂", "HCl", "H₂O₂"], "about": "Plane-wave PAW DFT on slabs in the DFT code, with no zero-point terms. A learned potential proposed the structures, r²SCAN+rVV10 converged them, and any other method is a single point on those. Where 17 saddles from the same search were set against experiments, mostly for small molecules on silicon and metals, r²SCAN+rVV10's energy from the gas was off by 0.38 eV on average (70% of their mean size), and too low in 16. Against seven measured activation energies of eliminations from silanes, halodisilanes and germanes in the gas, r²SCAN+rVV10 with zero-point terms was off by 0.18 eV on average (8%), and missed our mark on the changes between like reactions (0.28 eV off, or about 100% of their mean size). On those molecules ωB97M-V (7%) and CCSD(T) (5%) met our marks. The highest step of one atom's removal didn't predict the measured activation energies of eight whole etches of Si and SiO₂, and missed our mark. Three of those, all by halogens or their atoms, had a stage for which no path to a stable product was found, and the other five were off by 0.8 eV on average (about 80%). RPBE has no dispersion term, so can put a state that dispersion binds, as it does a large adsorbed molecule, far too high. The methods' agreement is therefore also counted without it."}, {"for": ["HF", "H₂O"], "about": "Plane-wave PAW DFT on slabs in the DFT code, with no zero-point terms. A learned potential proposed the structures, r²SCAN+rVV10 converged them, and any other method is a single point on those. Where 17 saddles from the same search were set against experiments, mostly for small molecules on silicon and metals, r²SCAN+rVV10's energy from the gas was off by 0.38 eV on average (70% of their mean size), and too low in 16. Against seven measured activation energies of eliminations from silanes, halodisilanes and germanes in the gas, r²SCAN+rVV10 with zero-point terms was off by 0.18 eV on average (8%), and missed our mark on the changes between like reactions (0.28 eV off, or about 100% of their mean size). On those molecules ωB97M-V (7%) and CCSD(T) (5%) met our marks. The highest step of one atom's removal didn't predict the measured activation energies of eight whole etches of Si and SiO₂, and missed our mark. Three of those, all by halogens or their atoms, had a stage for which no path to a stable product was found, and the other five were off by 0.8 eV on average (about 80%). RPBE has no dispersion term, so can put a state that dispersion binds, as it does a large adsorbed molecule, far too high. The methods' agreement is therefore also counted without it. A value “on a cluster” is a hybrid's on the slab, corrected to the named method on a cluster that is cut from it, and so isn't independent of that hybrid's."}], "members": [{"member": "Cl₂", "note": "Its path reached no stable product."}, {"member": "F₂", "note": "No path was found. A search for the etchant's first reaction there has a record of its own."}, {"member": "HCl", "note": "Its own record lists a doubt. ", "r²SCAN+rVV10": 1.24, "HSE06-D3(BJ)": 1.34, "rev-vdW-DF2": 1.14, "RPBE": 1.54, "ωB97M-V": 1.4}, {"member": "HF", "note": "Its own record lists a doubt.", "r²SCAN+rVV10": 1.84, "CCSD(T) on a cluster": 2.23, "HSE06-D3(BJ)": 1.97, "rev-vdW-DF2": 1.71, "RPBE": 1.81, "ωB97M-V": 2.08}, {"member": "H₂O", "note": "Its own record lists a doubt.", "r²SCAN+rVV10": 1.84, "CCSD(T) on a cluster": 2.12, "HSE06-D3(BJ)": 1.87, "rev-vdW-DF2": 1.73, "RPBE": 1.91, "ωB97M-V": 2.02}, {"member": "H₂O₂", "note": "No path was found. A search for the etchant's first reaction there has a record of its own."}], "agreement": {"margin": 0.03, "all methods but RPBE and CCSD(T) on a cluster": {"on_each_member's_sign": {"agree": 3, "disagree": 0}, "on_each_pair's_order": {"agree": 2, "disagree": 0, "too_close_to_tell": 1}}, "all methods": {"on_each_member's_sign": {"agree": 3, "disagree": 0}, "on_each_pair's_order": {"agree": 2, "disagree": 1}}, "HSE06-D3(BJ) against r²SCAN+rVV10": {"on_each_member's_sign": {"agree": 3, "disagree": 0}, "on_each_pair's_order": {"agree": 2, "disagree": 0, "too_close_to_tell": 1}, "mean_difference": 0.0867, "mean_absolute_difference_as_percent_of_the_mean_size": 5.3, "mean_absolute_difference_in_changes_between_members_as_percent_of_their_mean_size": 16.7}, "rev-vdW-DF2 against r²SCAN+rVV10": {"on_each_member's_sign": {"agree": 3, "disagree": 0}, "on_each_pair's_order": {"agree": 2, "disagree": 0, "too_close_to_tell": 1}, "mean_difference": -0.113, "mean_absolute_difference_as_percent_of_the_mean_size": 6.9, "mean_absolute_difference_in_changes_between_members_as_percent_of_their_mean_size": 5.0}, "ωB97M-V against r²SCAN+rVV10": {"on_each_member's_sign": {"agree": 3, "disagree": 0}, "on_each_pair's_order": {"agree": 2, "disagree": 0, "too_close_to_tell": 1}, "mean_difference": 0.193, "mean_absolute_difference_as_percent_of_the_mean_size": 11.8, "mean_absolute_difference_in_changes_between_members_as_percent_of_their_mean_size": 13.3}, "RPBE against r²SCAN+rVV10": {"on_each_member's_sign": {"agree": 3, "disagree": 0}, "on_each_pair's_order": {"agree": 2, "disagree": 0, "too_close_to_tell": 1}, "mean_difference": 0.113, "mean_absolute_difference_as_percent_of_the_mean_size": 8.1, "mean_absolute_difference_in_changes_between_members_as_percent_of_their_mean_size": 55.0}, "CCSD(T) on a cluster against r²SCAN+rVV10": {"on_each_member's_sign": {"agree": 2, "disagree": 0}, "on_each_pair's_order": {"agree": 0, "disagree": 0, "too_close_to_tell": 1}, "mean_difference": 0.335, "mean_absolute_difference_as_percent_of_the_mean_size": 18.2, "mean_absolute_difference_in_changes_between_members_as_percent_of_their_mean_size": null}}}, {"quantity": "the saddle's energy from the gas, in eV", "methods_and_checks": [{"for": ["Cl₂", "F₂", "HCl", "H₂O₂"], "about": "Plane-wave PAW DFT on slabs in the DFT code, with no zero-point terms. A learned potential proposed the structures, r²SCAN+rVV10 converged them, and any other method is a single point on those. Where 17 saddles from the same search were set against experiments, mostly for small molecules on silicon and metals, r²SCAN+rVV10's energy from the gas was off by 0.38 eV on average (70% of their mean size), and too low in 16. Against seven measured activation energies of eliminations from silanes, halodisilanes and germanes in the gas, r²SCAN+rVV10 with zero-point terms was off by 0.18 eV on average (8%), and missed our mark on the changes between like reactions (0.28 eV off, or about 100% of their mean size). On those molecules ωB97M-V (7%) and CCSD(T) (5%) met our marks. The highest step of one atom's removal didn't predict the measured activation energies of eight whole etches of Si and SiO₂, and missed our mark. Three of those, all by halogens or their atoms, had a stage for which no path to a stable product was found, and the other five were off by 0.8 eV on average (about 80%). RPBE has no dispersion term, so can put a state that dispersion binds, as it does a large adsorbed molecule, far too high. The methods' agreement is therefore also counted without it."}, {"for": ["HF", "H₂O"], "about": "Plane-wave PAW DFT on slabs in the DFT code, with no zero-point terms. A learned potential proposed the structures, r²SCAN+rVV10 converged them, and any other method is a single point on those. Where 17 saddles from the same search were set against experiments, mostly for small molecules on silicon and metals, r²SCAN+rVV10's energy from the gas was off by 0.38 eV on average (70% of their mean size), and too low in 16. Against seven measured activation energies of eliminations from silanes, halodisilanes and germanes in the gas, r²SCAN+rVV10 with zero-point terms was off by 0.18 eV on average (8%), and missed our mark on the changes between like reactions (0.28 eV off, or about 100% of their mean size). On those molecules ωB97M-V (7%) and CCSD(T) (5%) met our marks. The highest step of one atom's removal didn't predict the measured activation energies of eight whole etches of Si and SiO₂, and missed our mark. Three of those, all by halogens or their atoms, had a stage for which no path to a stable product was found, and the other five were off by 0.8 eV on average (about 80%). RPBE has no dispersion term, so can put a state that dispersion binds, as it does a large adsorbed molecule, far too high. The methods' agreement is therefore also counted without it. A value “on a cluster” is a hybrid's on the slab, corrected to the named method on a cluster that is cut from it, and so isn't independent of that hybrid's."}], "members": [{"member": "Cl₂", "note": "Its path reached no stable product."}, {"member": "F₂", "note": "No path was found. A search for the etchant's first reaction there has a record of its own."}, {"member": "HCl", "note": "Its own record lists a doubt. ", "r²SCAN+rVV10": 1.05, "HSE06-D3(BJ)": 1.1, "rev-vdW-DF2": 0.96, "RPBE": 1.54, "ωB97M-V": 1.19}, {"member": "HF", "note": "Its own record lists a doubt.", "r²SCAN+rVV10": 1.61, "CCSD(T) on a cluster": 2.05, "HSE06-D3(BJ)": 1.78, "rev-vdW-DF2": 1.52, "RPBE": 1.81, "ωB97M-V": 1.87}, {"member": "H₂O", "note": "Its own record lists a doubt.", "r²SCAN+rVV10": 1.59, "CCSD(T) on a cluster": 1.88, "HSE06-D3(BJ)": 1.65, "rev-vdW-DF2": 1.52, "RPBE": 1.91, "ωB97M-V": 1.75}, {"member": "H₂O₂", "note": "No path was found. A search for the etchant's first reaction there has a record of its own."}], "agreement": {"margin": 0.03, "all methods but RPBE and CCSD(T) on a cluster": {"on_each_member's_sign": {"agree": 3, "disagree": 0}, "on_each_pair's_order": {"agree": 2, "disagree": 0, "too_close_to_tell": 1}}, "all methods": {"on_each_member's_sign": {"agree": 3, "disagree": 0}, "on_each_pair's_order": {"agree": 2, "disagree": 1}}, "HSE06-D3(BJ) against r²SCAN+rVV10": {"on_each_member's_sign": {"agree": 3, "disagree": 0}, "on_each_pair's_order": {"agree": 2, "disagree": 0, "too_close_to_tell": 1}, "mean_difference": 0.0933, "mean_absolute_difference_as_percent_of_the_mean_size": 6.6, "mean_absolute_difference_in_changes_between_members_as_percent_of_their_mean_size": 21.4}, "rev-vdW-DF2 against r²SCAN+rVV10": {"on_each_member's_sign": {"agree": 3, "disagree": 0}, "on_each_pair's_order": {"agree": 2, "disagree": 0, "too_close_to_tell": 1}, "mean_difference": -0.0833, "mean_absolute_difference_as_percent_of_the_mean_size": 5.9, "mean_absolute_difference_in_changes_between_members_as_percent_of_their_mean_size": 3.6}, "ωB97M-V against r²SCAN+rVV10": {"on_each_member's_sign": {"agree": 3, "disagree": 0}, "on_each_pair's_order": {"agree": 2, "disagree": 0, "too_close_to_tell": 1}, "mean_difference": 0.187, "mean_absolute_difference_as_percent_of_the_mean_size": 13.2, "mean_absolute_difference_in_changes_between_members_as_percent_of_their_mean_size": 21.4}, "RPBE against r²SCAN+rVV10": {"on_each_member's_sign": {"agree": 3, "disagree": 0}, "on_each_pair's_order": {"agree": 2, "disagree": 0, "too_close_to_tell": 1}, "mean_difference": 0.337, "mean_absolute_difference_as_percent_of_the_mean_size": 23.8, "mean_absolute_difference_in_changes_between_members_as_percent_of_their_mean_size": 51.8}, "CCSD(T) on a cluster against r²SCAN+rVV10": {"on_each_member's_sign": {"agree": 2, "disagree": 0}, "on_each_pair's_order": {"agree": 0, "disagree": 0, "too_close_to_tell": 1}, "mean_difference": 0.365, "mean_absolute_difference_as_percent_of_the_mean_size": 22.8, "mean_absolute_difference_in_changes_between_members_as_percent_of_their_mean_size": null}}}, {"quantity": "the adsorption energy, in eV", "methods_and_checks": [{"for": ["Cl₂", "HCl", "H₂O₂"], "about": "Plane-wave PAW DFT on slabs in the DFT code, with no zero-point terms. A learned potential proposed the structures, r²SCAN+rVV10 converged them, and any other method is a single point on those. Where 17 saddles from the same search were set against experiments, mostly for small molecules on silicon and metals, r²SCAN+rVV10's energy from the gas was off by 0.38 eV on average (70% of their mean size), and too low in 16. Against seven measured activation energies of eliminations from silanes, halodisilanes and germanes in the gas, r²SCAN+rVV10 with zero-point terms was off by 0.18 eV on average (8%), and missed our mark on the changes between like reactions (0.28 eV off, or about 100% of their mean size). On those molecules ωB97M-V (7%) and CCSD(T) (5%) met our marks. The highest step of one atom's removal didn't predict the measured activation energies of eight whole etches of Si and SiO₂, and missed our mark. Three of those, all by halogens or their atoms, had a stage for which no path to a stable product was found, and the other five were off by 0.8 eV on average (about 80%). RPBE has no dispersion term, so can put a state that dispersion binds, as it does a large adsorbed molecule, far too high. The methods' agreement is therefore also counted without it."}, {"for": ["HF", "H₂O"], "about": "Plane-wave PAW DFT on slabs in the DFT code, with no zero-point terms. A learned potential proposed the structures, r²SCAN+rVV10 converged them, and any other method is a single point on those. Where 17 saddles from the same search were set against experiments, mostly for small molecules on silicon and metals, r²SCAN+rVV10's energy from the gas was off by 0.38 eV on average (70% of their mean size), and too low in 16. Against seven measured activation energies of eliminations from silanes, halodisilanes and germanes in the gas, r²SCAN+rVV10 with zero-point terms was off by 0.18 eV on average (8%), and missed our mark on the changes between like reactions (0.28 eV off, or about 100% of their mean size). On those molecules ωB97M-V (7%) and CCSD(T) (5%) met our marks. The highest step of one atom's removal didn't predict the measured activation energies of eight whole etches of Si and SiO₂, and missed our mark. Three of those, all by halogens or their atoms, had a stage for which no path to a stable product was found, and the other five were off by 0.8 eV on average (about 80%). RPBE has no dispersion term, so can put a state that dispersion binds, as it does a large adsorbed molecule, far too high. The methods' agreement is therefore also counted without it. A value “on a cluster” is a hybrid's on the slab, corrected to the named method on a cluster that is cut from it, and so isn't independent of that hybrid's."}], "members": [{"member": "Cl₂", "note": "Its own record lists a doubt.", "r²SCAN+rVV10": -0.3, "HSE06-D3(BJ)": -0.3, "rev-vdW-DF2": -0.33, "RPBE": 0.07}, {"member": "HCl", "note": "Its own record lists a doubt.", "r²SCAN+rVV10": -0.19, "HSE06-D3(BJ)": -0.24, "rev-vdW-DF2": -0.18, "RPBE": 0.14, "ωB97M-V": -0.21}, {"member": "HF", "note": "Its own record lists a doubt.", "r²SCAN+rVV10": -0.23, "CCSD(T) on a cluster": -0.18, "HSE06-D3(BJ)": -0.19, "rev-vdW-DF2": -0.19, "RPBE": 0.04, "ωB97M-V": -0.21}, {"member": "H₂O", "note": "Its own record lists a doubt.", "r²SCAN+rVV10": -0.25, "CCSD(T) on a cluster": -0.24, "HSE06-D3(BJ)": -0.23, "rev-vdW-DF2": -0.21, "RPBE": 0.12, "ωB97M-V": -0.26}, {"member": "H₂O₂", "note": "Its own record lists a doubt. A search for the etchant's first reaction there has a record of its own.", "r²SCAN+rVV10": -0.31, "HSE06-D3(BJ)": -0.27, "rev-vdW-DF2": -0.27, "RPBE": 0.13, "ωB97M-V": -0.31}], "agreement": {"margin": 0.03, "all methods but RPBE and CCSD(T) on a cluster": {"on_each_member's_sign": {"agree": 5, "disagree": 0}, "on_each_pair's_order": {"agree": 5, "disagree": 1, "too_close_to_tell": 4}}, "all methods": {"on_each_member's_sign": {"agree": 0, "disagree": 5}, "on_each_pair's_order": {"agree": 2, "disagree": 3, "too_close_to_tell": 5}}, "HSE06-D3(BJ) against r²SCAN+rVV10": {"on_each_member's_sign": {"agree": 5, "disagree": 0}, "on_each_pair's_order": {"agree": 5, "disagree": 1, "too_close_to_tell": 4}, "mean_difference": 0.01, "mean_absolute_difference_as_percent_of_the_mean_size": 11.7, "mean_absolute_difference_in_changes_between_members_as_percent_of_their_mean_size": 71.0}, "rev-vdW-DF2 against r²SCAN+rVV10": {"on_each_member's_sign": {"agree": 5, "disagree": 0}, "on_each_pair's_order": {"agree": 6, "disagree": 0, "too_close_to_tell": 4}, "mean_difference": 0.02, "mean_absolute_difference_as_percent_of_the_mean_size": 12.5, "mean_absolute_difference_in_changes_between_members_as_percent_of_their_mean_size": 54.8}, "ωB97M-V against r²SCAN+rVV10": {"on_each_member's_sign": {"agree": 4, "disagree": 0}, "on_each_pair's_order": {"agree": 4, "disagree": 0, "too_close_to_tell": 2}, "mean_difference": -0.0025, "mean_absolute_difference_as_percent_of_the_mean_size": 5.1, "mean_absolute_difference_in_changes_between_members_as_percent_of_their_mean_size": 34.2}, "RPBE against r²SCAN+rVV10": {"on_each_member's_sign": {"agree": 0, "disagree": 5}, "on_each_pair's_order": {"agree": 3, "disagree": 1, "too_close_to_tell": 6}, "mean_difference": 0.356, "mean_absolute_difference_as_percent_of_the_mean_size": 139.1, "mean_absolute_difference_in_changes_between_members_as_percent_of_their_mean_size": 122.6}, "CCSD(T) on a cluster against r²SCAN+rVV10": {"on_each_member's_sign": {"agree": 2, "disagree": 0}, "on_each_pair's_order": {"agree": 0, "disagree": 0, "too_close_to_tell": 1}, "mean_difference": 0.03, "mean_absolute_difference_as_percent_of_the_mean_size": 12.5, "mean_absolute_difference_in_changes_between_members_as_percent_of_their_mean_size": null}}}, {"quantity": "the reaction energy, in eV", "methods_and_checks": [{"for": ["Cl₂", "F₂", "HCl", "H₂O₂"], "about": "Plane-wave PAW DFT on slabs in the DFT code, with no zero-point terms. A learned potential proposed the structures, r²SCAN+rVV10 converged them, and any other method is a single point on those. Where 17 saddles from the same search were set against experiments, mostly for small molecules on silicon and metals, r²SCAN+rVV10's energy from the gas was off by 0.38 eV on average (70% of their mean size), and too low in 16. Against seven measured activation energies of eliminations from silanes, halodisilanes and germanes in the gas, r²SCAN+rVV10 with zero-point terms was off by 0.18 eV on average (8%), and missed our mark on the changes between like reactions (0.28 eV off, or about 100% of their mean size). On those molecules ωB97M-V (7%) and CCSD(T) (5%) met our marks. The highest step of one atom's removal didn't predict the measured activation energies of eight whole etches of Si and SiO₂, and missed our mark. Three of those, all by halogens or their atoms, had a stage for which no path to a stable product was found, and the other five were off by 0.8 eV on average (about 80%). RPBE has no dispersion term, so can put a state that dispersion binds, as it does a large adsorbed molecule, far too high. The methods' agreement is therefore also counted without it."}, {"for": ["HF", "H₂O"], "about": "Plane-wave PAW DFT on slabs in the DFT code, with no zero-point terms. A learned potential proposed the structures, r²SCAN+rVV10 converged them, and any other method is a single point on those. Where 17 saddles from the same search were set against experiments, mostly for small molecules on silicon and metals, r²SCAN+rVV10's energy from the gas was off by 0.38 eV on average (70% of their mean size), and too low in 16. Against seven measured activation energies of eliminations from silanes, halodisilanes and germanes in the gas, r²SCAN+rVV10 with zero-point terms was off by 0.18 eV on average (8%), and missed our mark on the changes between like reactions (0.28 eV off, or about 100% of their mean size). On those molecules ωB97M-V (7%) and CCSD(T) (5%) met our marks. The highest step of one atom's removal didn't predict the measured activation energies of eight whole etches of Si and SiO₂, and missed our mark. Three of those, all by halogens or their atoms, had a stage for which no path to a stable product was found, and the other five were off by 0.8 eV on average (about 80%). RPBE has no dispersion term, so can put a state that dispersion binds, as it does a large adsorbed molecule, far too high. The methods' agreement is therefore also counted without it. A value “on a cluster” is a hybrid's on the slab, corrected to the named method on a cluster that is cut from it, and so isn't independent of that hybrid's."}], "members": [{"member": "Cl₂", "note": "Its path reached no stable product."}, {"member": "F₂", "note": "Its own record lists a doubt. A search for the etchant's first reaction there has a record of its own. It's to the lowest product found. The first search's product gives -6.15 eV in r²SCAN+rVV10. ", "r²SCAN+rVV10": -6.39, "HSE06-D3(BJ)": -6.13, "rev-vdW-DF2": -6.08, "RPBE": -5.51, "ωB97M-V": -6.46}, {"member": "HCl", "note": "Its own record lists a doubt. It's to the lowest product found, which is at another bond or site than the path. The path's own is +0.10 eV in r²SCAN+rVV10. ", "r²SCAN+rVV10": -0.07, "HSE06-D3(BJ)": -0.04, "rev-vdW-DF2": -0.07, "RPBE": 0.33, "ωB97M-V": -0.1}, {"member": "HF", "note": "Its own record lists a doubt. It's to the lowest product found. The path's own is +0.26 eV in r²SCAN+rVV10. ", "r²SCAN+rVV10": 0.06, "CCSD(T) on a cluster": 0.24, "HSE06-D3(BJ)": 0.26, "rev-vdW-DF2": 0.1, "RPBE": 0.43, "ωB97M-V": 0.08}, {"member": "H₂O", "note": "Its own record lists a doubt. It's to the lowest product found. The path's own is +0.64 eV in r²SCAN+rVV10. ", "r²SCAN+rVV10": 0.52, "CCSD(T) on a cluster": 0.61, "HSE06-D3(BJ)": 0.67, "rev-vdW-DF2": 0.53, "RPBE": 0.92, "ωB97M-V": 0.51}, {"member": "H₂O₂", "note": "Its own record lists a doubt. A search for the etchant's first reaction there has a record of its own.", "r²SCAN+rVV10": -3.55, "HSE06-D3(BJ)": -3.35, "rev-vdW-DF2": -3.34, "RPBE": -2.69, "ωB97M-V": -3.56}], "agreement": {"margin": 0.03, "all methods but RPBE and CCSD(T) on a cluster": {"on_each_member's_sign": {"agree": 5, "disagree": 0}, "on_each_pair's_order": {"agree": 10, "disagree": 0}}, "all methods": {"on_each_member's_sign": {"agree": 4, "disagree": 1}, "on_each_pair's_order": {"agree": 10, "disagree": 0}}, "HSE06-D3(BJ) against r²SCAN+rVV10": {"on_each_member's_sign": {"agree": 5, "disagree": 0}, "on_each_pair's_order": {"agree": 10, "disagree": 0}, "mean_difference": 0.168, "mean_absolute_difference_as_percent_of_the_mean_size": 7.9, "mean_absolute_difference_in_changes_between_members_as_percent_of_their_mean_size": 2.9}, "rev-vdW-DF2 against r²SCAN+rVV10": {"on_each_member's_sign": {"agree": 5, "disagree": 0}, "on_each_pair's_order": {"agree": 10, "disagree": 0}, "mean_difference": 0.114, "mean_absolute_difference_as_percent_of_the_mean_size": 5.4, "mean_absolute_difference_in_changes_between_members_as_percent_of_their_mean_size": 4.7}, "ωB97M-V against r²SCAN+rVV10": {"on_each_member's_sign": {"agree": 5, "disagree": 0}, "on_each_pair's_order": {"agree": 10, "disagree": 0}, "mean_difference": -0.02, "mean_absolute_difference_as_percent_of_the_mean_size": 1.3, "mean_absolute_difference_in_changes_between_members_as_percent_of_their_mean_size": 1.1}, "RPBE against r²SCAN+rVV10": {"on_each_member's_sign": {"agree": 4, "disagree": 1}, "on_each_pair's_order": {"agree": 10, "disagree": 0}, "mean_difference": 0.582, "mean_absolute_difference_as_percent_of_the_mean_size": 27.5, "mean_absolute_difference_in_changes_between_members_as_percent_of_their_mean_size": 8.5}, "CCSD(T) on a cluster against r²SCAN+rVV10": {"on_each_member's_sign": {"agree": 2, "disagree": 0}, "on_each_pair's_order": {"agree": 1, "disagree": 0}, "mean_difference": 0.135, "mean_absolute_difference_as_percent_of_the_mean_size": 46.6, "mean_absolute_difference_in_changes_between_members_as_percent_of_their_mean_size": 19.6}}}]}